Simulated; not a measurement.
{"step": "NiCl* → Ni* + Cl*", "covered_by": "Al(CH3)*, 7 in the cell, or 7.5 a nm²", "face": "NiAl(110)", "about": "Part of a network of reactions for the thermal atomic layer deposition of NiAl on itself. The slab was cut from the crystal at rev-vdW-DF2's lattice (a = 2.881 Å), and is 6.2 Å thick, with its lowest 50% of atoms held and Al and Ni outermost. In rev-vdW-DF2 it had the lowest surface energy of 8 endings of 5 low-index faces that aren't polar, each in its smallest cell, at chemical potentials midway between those of the film's equilibria with its two neighbouring solids. In rev-vdW-DF2's tests of this slab with Cl, CO and an adatom, a finer k-mesh than the energies' moved an energy of adsorption by up to 0.02 eV (1.2%), a wider cell (where the site was the same) by 0.01 eV (1.1%), and more held layers by 0.04 eV (2.9%), where the percentages are of those energies' mean size.", "method": "Plane-wave PAW DFT in our DFT code. rev-vdW-DF2 made the structures and vibrations, from starts that learned potentials proposed, and r²SCAN+rVV10, optB88-vdW and RPBE are single points on those structures. optB88-vdW is close kin to rev-vdW-DF2, so their agreement shows little. RPBE has no dispersion, so it binds large fragments too weakly, to the slab and to each other. A star marks what is adsorbed. Energies are electronic, with no zero-point energy unless they say so. PET-MAD ran with D3 dispersion. The slab is Al32Ni32, with its lowest 32 atoms held, in a cell of 0.94 nm² by 25 Å, with a dipole correction. Its k-mesh is 2×2 shifted for structures and 3×3 for energies, which are extrapolated from a Gaussian smearing of 0.2 eV. Each energy had a search for lower electronic states. rev-vdW-DF2's also tested for a magnet, and the other methods have spin only where it found one. In a bond or a structure the slab's atoms are marked (s) and the layer's (l), and z is from the slab's highest atom under the layer alone. Atoms count as bonded within 1.22 times the sum of their covalent radii plus 0.1 Å, and hollows of different stacking aren't told apart. Wavenumbers are with the slab held still, so by the reduced mass the stretch of a bond to one of its atoms is too low, by up to about half where that atom is much the lighter. The layer is held still too, so the stretch of a heavy atom's bond to one of its light atoms can be several times too low. The layer's copies are spectators, and whatever the equation names is added to them. Every structure has that same count, which stay whole on the slab but are arranged anew, and its energy is taken against the layer alone, as its own search arranged it, which needn't be the lowest way. What is added can squeeze the spectators into the rest of a small cell, which can cost more than on a wide face at this coverage. Only a metal atom that is added, bare or in a complex, may bond to spectators, and not if one of its ligands is their like. Any other bond to one counts as another species, and so as another step. Whether such a layer would form, or last at a process's temperature, isn't tested here. Each reactant and product is at its lowest found, in a cell of its own with the whole layer.", "the_layer_alone_in_rev-vdW-DF2": {"copies_by_their_bonds": {"Al to 2 Al and 2 Ni": 7}, "contacts_of_bonding_length_between_copies": {"Al–Al": 6}}, "search": "The learned potential PET-MAD began 18 scans and 40 guesses with the bonds half made, tried tops in 64 further arrangements of the spectators, and refined the lowest. DFT tried 1 of its lowest paths, and a lower one may exist. Moves between sites, of the spectators too, are taken to be faster than the step.", "known_errors": ["Against 15 barriers of small molecules on Ru, Rh, Ir and NiAl, derived from measurements (three are those of functionals that match molecular beams, one of them RPBE), the mean absolute error was 0.41 eV (46% of the mean size) in rev-vdW-DF2, 0.50 (55%) in r²SCAN+rVV10, 0.35 (39%) in optB88-vdW and 0.16 (18%) in RPBE. On average rev-vdW-DF2 put the 7 from the gas 0.56 eV (77%) too low, the 5 splittings on the surface 0.29 eV (31%) too low and the 3 recombinations 0.28 eV (22%) too high. In rev-vdW-DF2, 29 differences between them of over 0.2 eV (0.87 on average) were 58% off, and 86% had the right sign. So rev-vdW-DF2 missed our pass mark (0.2 eV and 25%, with differences under 50% off and 85% right in sign). RPBE met it. Trends between faces are barely tested. No measured case had a halogen, a precursor or a large ligand, or was on Mo or a silicide.", "In all 26 whole reactions that were checked against tabulated enthalpies (of metal halides, carbonyls and RuO₄), all four methods put the way from the gaseous precursor to the film too far uphill, by a mean 1.6 to 1.9 eV a molecule (47% to 57% of the mean size). Their spread doesn't show this error, and how it's shared among the steps is unknown.", "That check is of clean faces. Among spectators only two values were checked, water's binding among O on Ru and CO's barrier to burning among O on Rh (with 0.44 of a layer, against the measured 0.5), and the mean absolute error was 0.18 eV (20% of the mean size) in rev-vdW-DF2, 0.33 (37%) in r²SCAN+rVV10, 0.18 (21%) in optB88-vdW and 0.27 (30%) in RPBE. These are too few for a pass.", "A lower arrangement may exist. A fragment that is no step's reactant has seldom had such a start.", "Of 161 random states and tops on covered faces, a search twice as long from another seed found one lower by over 0.1 eV for 29 (18%), by 1.12 eV at most, and only a higher one for 25. It found one for 1 of the 2 that had none.", "In 14 random cases with no spin in the narrower cells, VASP's r²SCAN+rVV10 gave the saddles' heights over their two ends within 0.008 eV of this program's on average (1.0% of their mean size), and 0.04 eV at worst."], "outcome": "The top is a saddle that was converged on DFT's forces, with a negative curvature along its mode. DFT relaxations from its two sides gave the structures before and after it. Those could stop at 0.05 eV/Å, so either may be a shelf and no true minimum.", "top_above_the_reactants_eV": {"covered": {"rev-vdW-DF2": 0.79, "r²SCAN+rVV10": 1.07, "optB88-vdW": 0.69, "RPBE": 0.54, "range": "0.53 eV, 69% of their mean size (0.38 eV without RPBE)"}, "clean": {"rev-vdW-DF2": 0.44, "r²SCAN+rVV10": 0.49, "optB88-vdW": 0.44, "RPBE": 0.5}}, "rise_of_the_top_from_the_clean_face_eV": {"rev-vdW-DF2": 0.43, "r²SCAN+rVV10": 0.68, "optB88-vdW": 0.4, "RPBE": 0.62, "range": "0.28 eV, 53% of their mean size (0.28 eV without RPBE)", "signs": "agree"}, "rates": {"about": "By transition-state theory, at kT/h over the highest in free energy of the top and the two sides, with no tunnelling, diffusion or count of equivalent paths. Where two fragments meet, a constant is per site, and is to be multiplied by both coverages. The adsorbate's atoms vibrate harmonically on a rigid slab, with imaginary modes and those under 50 cm⁻¹ raised to that, which understates the entropy of what is loosely bound. They leave out the layer's own vibrations and the entropy of its arrangements. The products apart have no energy here, so no rise to them is counted.", "°C": [200, 300, 400], "forward": {"rev-vdW-DF2_zero_point_change_to_the_top_eV": -0.01, "rev-vdW-DF2_prefactor_over_the_top_at_300_°C_per_s": "3.4e+12", "log10_rate_constant_per_s": {"rev-vdW-DF2": [4.2, 5.7, 6.7], "r²SCAN+rVV10": [1.2, 3.2, 4.6], "optB88-vdW": [5.2, 6.5, 7.4], "RPBE": [6.9, 7.9, 8.6], "range": [5.7, 4.7, 4.0], "range_without_RPBE": [4.0, 3.3, 2.8]}}}, "in_rev-vdW-DF2": {"apart": {"NiCl*": "Ni to 2 Al and 2 Ni; Cl to 1 Al; Ni to a spectator's Al (×3)", "Ni*": "Ni to 2 Al and 2 Ni; Ni to a spectator's Al (×4)"}, "along_the_path": {"before": {"eV_against_the_top_on_the_structures_mesh": -0.2, "parting_Ni1–Cl2_Å": 2.34, "bonded": "Ni to 2 Al and 2 Ni; Cl to 1 Al; Ni to a spectator's Al (×4)"}, "top": {"eV_against_the_top_on_the_structures_mesh": 0.0, "parting_Ni1–Cl2_Å": 3.26, "bonded": "Ni to 2 Al and 2 Ni; Cl to 1 Al; Ni to a spectator's Al (×4)"}, "after": {"eV_against_the_top_on_the_structures_mesh": -0.12, "parting_Ni1–Cl2_Å": 3.84, "bonded": "Ni to 2 Al and 2 Ni; Cl to 1 Al and 1 Ni; Ni to a spectator's Al (×4)"}}, "at_the_top": {"bonds_to_the_slab_Å": {"Ni1–Al(s)": [2.31, 2.91], "Ni1–Ni(s)": [2.42, 2.51], "Cl2–Al(s)": [2.29]}, "bader_charge_e": -2.15, "bader_charges_e": {"Ni1": -1.38, "Cl2": -0.77}, "work_function_eV": {"the_layer_alone": 4.16, "with_it": 4.68}, "wavenumbers_cm-1": "43i 113 140 187 219 237", "to_the_nearest_spectators_Å": ["Ni1–Al(l) 2.35", "Ni1–Al(l) 2.60", "Ni1–Al(l) 2.61", "Ni1–Al(l) 2.66"], "structure_Å": "Ni1 0.00 0.00 1.59; Cl2 2.97 -1.19 2.23; Al(s) -1.18 0.95 -0.15; Al(s) 2.08 -1.42 0.13; Ni(s) -0.31 -1.46 -0.31; Ni(s) 1.36 0.95 -0.29; Al(l) -0.69 1.79 2.95; Al(l) 1.91 1.75 1.89; Al(l) -1.07 -2.37 1.79; Al(l) -2.60 -0.04 2.19"}}, "notes": ["Cl* has no energy on this layer, as no state was found in which both stay whole, with no bond between them that would count as another species."], "notes_on_the_results": {"doubts": ["In rev-vdW-DF2 1 of 5 starts of NiCl* didn't stay as they were. The lowest of those bonded to a spectator, or changed or pushed off one, 0.19 eV above the given state."]}, "run_times": ["a search for a fragment's layers with the learned potential PET-MAD (119 atoms): 1,716 s on 16 vCPUs (AMD EPYC).", "anneals by molecular dynamics, and relaxations with a learned potential, and not DFT (99 atoms): 144 s on one shared H100.", "relaxations with a learned potential, and not DFT (99 atoms): 2 s on one shared H100.", "rev-vdW-DF2 relaxation of a slab in our DFT code, 4 runs (99 atoms): 70 to 422 s each on 16 vCPUs (AMD EPYC, Intel Xeon).", "rev-vdW-DF2 single point on a slab in our DFT code, with a search for lower electronic states, 3 runs (99 to 101 atoms): 36 to 334 s each on 16 vCPUs (AMD EPYC, Intel Xeon).", "a search for a fragment's poses with the learned potential PET-MAD (66 atoms): 94 s on 16 vCPUs (AMD EPYC).", "a search for a step's saddles with the learned potential PET-MAD, 2 runs (66 to 101 atoms): 391 to 1,456 s each on 16 vCPUs (AMD EPYC, Intel Xeon).", "a search for a fragment's poses among spectators with the learned potential PET-MAD (101 atoms): 673 s on 16 vCPUs (AMD EPYC).", "rev-vdW-DF2 search for a saddle and its ends in our DFT code, with the learned potential PET-MAD choosing the steps (101 atoms): 322 s on 16 vCPUs (AMD EPYC).", "r²SCAN+rVV10 single point on a slab in our DFT code, with a search for lower electronic states, 2 runs (99 to 101 atoms): 129 to 151 s each on 16 vCPUs (AMD EPYC, Intel Xeon).", "optB88-vdW single point on a slab in our DFT code, with a search for lower electronic states, 2 runs (99 to 101 atoms): 33 to 55 s each on 16 vCPUs (AMD EPYC, Intel Xeon).", "RPBE single point on a slab in our DFT code, with a search for lower electronic states, 2 runs (99 to 101 atoms): 22 to 29 s each on 16 vCPUs (AMD EPYC).", "rev-vdW-DF2 force constants of an adsorbate by finite differences in our DFT code (101 atoms): 177 s on 16 vCPUs (Intel Xeon)."]}